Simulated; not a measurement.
{"formula": "Na3FeS3", "space_group": "P2_1/c", "property": "phonon spectrum", "method": {"name": "harmonic phonons by finite displacements in r²SCAN", "program": "The DFT code for the forces and phonopy 4.13 for the interpolation, with our own scripts for the force constants and sums", "known_error": "In our tests of r²SCAN on magnetic insulators, mostly with a U, the highest optical frequency at Γ, without any longitudinal shift, was typically 1% from the measured one and at worst 35% (17 crystals), and the entropy, which lacks the spins' part, up to 22% too low (4)."}, "notes": ["The force constants are from frozen waves at 8 distinct wavevectors, on a superlattice that is at least 13 Å across.", "The LO–TO splitting is from Born charges and ε∞ found by perturbation theory with PBEsol+U, on the crystal as relaxed in PBEsol+U, with a U of 3.5 eV on Fe, so the longitudinal modes and the highest frequency are less sure than the rest.", "The optical frequencies at Γ are without the shift of the longitudinal modes.", "The sums over the modes are given whether or not the crystal survives to each temperature, and leave out anharmonicity, thermal expansion and the spins' part.", "An instability between the calculated wavevectors could be missed, as could a weak one to a uniform strain.", "The Debye temperature is that of a Debye spectrum with the same mean frequency, and can lie far from the usual one, which rests on the sound waves.", "The dispersion's lines are in the reciprocal axes of the conventional cell, and run from Γ up to the wave that doubles the primitive cell. A point with * is interpolated, which is least sure for the lowest branches, and can make a real mode imaginary. At ζ = 0 the longitudinal modes have their shift for that direction.", "Wavevectors q are in the reciprocal axes of the conventional cell.", "The remaining notes are on the crystal's structure and ground state.", "r²SCAN can choose the wrong magnetic order, or give one to a crystal that really has none."], "caution": "The crystal's structure or ground state is in some doubt; see the notes after the results.", "values": {"has_imaginary_modes": false, "highest_frequency_cm-1": 396, "optical_frequencies_at_gamma_cm-1": [56, 59, 62, 66, 75, 78, 82, 84, 86, 91, 93, 96, 99, 101, 107, 108, 109, 111, 115, 115, 121, 124, 128, 129, 132, 134, 135, 137, 139, 142, 142, 148, 149, 152, 152, 156, 162, 162, 168, 168, 168, 171, 172, 175, 175, 180, 181, 187, 188, 191, 193, 196, 198, 202, 202, 206, 206, 210, 211, 212, 223, 225, 227, 229, 230, 281, 281, 292, 295, 345, 346, 353, 355, 359, 361, 361, 364, 373, 374, 383, 385], "highest_longitudinal_frequency_at_gamma_cm-1": 395, "frequencies_at_zone_boundary_cm-1": {"q = (0, 0, 1/2)": [33, 33, 34, 34, 58, 58, 73, 73, 81, 81, 84, 84, 86, 86, 96, 96, 107, 107, 109, 109, 112, 112, 116, 116, 125, 125, 127, 127, 137, 137, 140, 140, 141, 141, 148, 148, 157, 157, 161, 161, 162, 162, 170, 170, 172, 172, 177, 177, 180, 180, 189, 189, 192, 192, 200, 200, 203, 203, 206, 206, 211, 211, 219, 219, 227, 227, 235, 235, 281, 281, 294, 294, 348, 348, 354, 354, 359, 359, 369, 369, 377, 377, 391, 391], "q = (0, 1/2, 0)": [40, 40, 56, 56, 62, 62, 67, 67, 77, 77, 86, 86, 92, 92, 101, 101, 106, 106, 107, 107, 120, 120, 121, 121, 126, 126, 133, 133, 135, 135, 140, 140, 148, 148, 149, 149, 153, 153, 157, 157, 159, 159, 164, 164, 171, 171, 177, 177, 178, 178, 184, 184, 192, 192, 196, 196, 200, 200, 205, 205, 210, 210, 212, 212, 227, 227, 242, 242, 280, 280, 298, 298, 355, 355, 358, 358, 360, 360, 368, 368, 370, 370, 381, 381], "q = (0, 1/2, 1/2)": [43, 43, 60, 60, 61, 61, 70, 70, 79, 79, 80, 80, 89, 89, 101, 101, 107, 107, 116, 116, 117, 117, 120, 120, 128, 128, 134, 134, 135, 135, 138, 138, 140, 140, 149, 149, 150, 150, 157, 157, 162, 162, 165, 165, 174, 174, 175, 175, 183, 183, 183, 183, 190, 190, 195, 195, 202, 202, 204, 204, 207, 207, 215, 215, 227, 227, 240, 240, 280, 280, 298, 298, 353, 353, 355, 355, 361, 361, 366, 366, 375, 375, 381, 381], "q = (1/2, 0, 1/2)": [46, 46, 52, 52, 67, 67, 71, 71, 74, 74, 78, 78, 94, 94, 99, 99, 107, 107, 110, 110, 112, 112, 116, 116, 122, 122, 128, 128, 135, 135, 137, 137, 149, 149, 151, 151, 152, 152, 157, 157, 165, 165, 167, 167, 174, 174, 179, 179, 181, 181, 188, 188, 192, 192, 196, 196, 200, 200, 205, 205, 212, 212, 219, 219, 224, 224, 231, 231, 281, 281, 293, 293, 345, 345, 354, 354, 359, 359, 375, 375, 380, 380, 390, 390], "q = (1/2, 0, 0)": [47, 49, 50, 55, 57, 61, 62, 67, 74, 78, 85, 90, 92, 100, 103, 105, 105, 106, 106, 107, 108, 114, 115, 120, 122, 125, 126, 127, 134, 134, 139, 141, 143, 143, 146, 149, 151, 158, 159, 161, 162, 167, 170, 170, 173, 175, 177, 178, 180, 181, 183, 189, 192, 192, 193, 200, 201, 202, 204, 204, 210, 213, 216, 222, 226, 227, 227, 232, 281, 282, 292, 293, 343, 346, 353, 355, 359, 361, 370, 378, 380, 382, 383, 395], "q = (1/2, 1/2, 0)": [61, 61, 62, 62, 71, 71, 75, 75, 81, 81, 86, 86, 92, 92, 98, 98, 104, 104, 111, 111, 113, 113, 119, 119, 127, 127, 130, 130, 135, 135, 137, 137, 142, 142, 147, 147, 153, 153, 154, 154, 164, 164, 168, 168, 172, 172, 177, 177, 182, 182, 187, 187, 190, 190, 192, 192, 199, 199, 203, 203, 208, 208, 211, 211, 226, 226, 233, 233, 280, 280, 298, 298, 345, 345, 356, 356, 369, 369, 371, 371, 377, 377, 382, 382], "q = (1/2, 1/2, 1/2)": [62, 62, 64, 64, 68, 68, 77, 77, 79, 79, 85, 85, 94, 94, 102, 102, 103, 103, 109, 109, 112, 112, 117, 117, 121, 121, 132, 132, 135, 135, 140, 140, 145, 145, 145, 145, 153, 153, 155, 155, 164, 164, 166, 166, 174, 174, 175, 175, 182, 182, 189, 189, 191, 191, 196, 196, 197, 197, 204, 204, 206, 206, 211, 211, 227, 227, 230, 230, 280, 280, 298, 298, 345, 345, 357, 357, 370, 370, 372, 372, 375, 375, 382, 382]}, "dispersion_cm-1": {"(ζ, 0, 0)": {"ζ = 0": [0, 0, 0, 56, 60, 61, 66, 75, 78, 82, 84, 85, 91, 96, 97, 99, 101, 107, 108, 109, 111, 115, 115, 121, 124, 129, 129, 132, 134, 135, 137, 139, 142, 142, 147, 149, 152, 152, 158, 162, 163, 168, 168, 168, 171, 172, 175, 180, 181, 182, 187, 188, 191, 193, 196, 198, 202, 205, 206, 210, 210, 212, 223, 224, 227, 229, 230, 232, 281, 281, 292, 295, 345, 353, 353, 355, 359, 361, 363, 373, 374, 383, 385, 386], "ζ = 1/4*": [31, 33, 47, 55, 59, 66, 66, 69, 72, 82, 82, 89, 89, 94, 98, 99, 103, 106, 107, 111, 112, 112, 117, 118, 123, 124, 129, 129, 133, 137, 139, 140, 142, 145, 149, 150, 153, 155, 161, 162, 163, 163, 168, 169, 173, 174, 176, 177, 178, 184, 187, 188, 190, 191, 194, 201, 203, 204, 205, 208, 209, 214, 218, 223, 225, 226, 231, 232, 281, 281, 293, 294, 344, 348, 354, 354, 359, 360, 370, 375, 376, 380, 386, 392], "ζ = 1/2": [47, 49, 50, 55, 57, 61, 62, 67, 74, 78, 85, 90, 92, 100, 103, 105, 105, 106, 106, 107, 108, 114, 115, 120, 122, 125, 126, 127, 134, 134, 139, 141, 143, 143, 146, 149, 151, 158, 159, 161, 162, 167, 170, 170, 173, 175, 177, 178, 180, 181, 183, 189, 192, 192, 193, 200, 201, 202, 204, 204, 210, 213, 216, 222, 226, 227, 227, 232, 281, 282, 292, 293, 343, 346, 353, 355, 359, 361, 370, 378, 380, 382, 383, 395]}, "(0, ζ, 0)": {"ζ = 0": [0, 0, 0, 57, 59, 61, 66, 75, 78, 82, 84, 85, 91, 93, 96, 99, 105, 107, 108, 109, 111, 115, 115, 123, 124, 128, 131, 132, 134, 137, 139, 140, 142, 142, 147, 149, 152, 152, 156, 162, 163, 168, 168, 170, 171, 172, 175, 175, 180, 181, 187, 191, 192, 193, 196, 201, 202, 202, 206, 206, 210, 211, 220, 223, 225, 227, 230, 243, 281, 281, 295, 296, 346, 353, 355, 357, 359, 361, 364, 369, 373, 374, 383, 385], "ζ = 1/4*": [21, 32, 49, 55, 56, 64, 68, 73, 74, 80, 83, 85, 86, 95, 99, 101, 103, 110, 111, 112, 114, 116, 118, 121, 125, 125, 129, 132, 136, 136, 139, 140, 142, 144, 148, 151, 153, 154, 157, 157, 162, 163, 166, 168, 169, 172, 175, 178, 178, 180, 188, 189, 192, 195, 196, 197, 197, 202, 205, 206, 210, 211, 216, 216, 227, 227, 235, 244, 280, 281, 297, 298, 350, 354, 356, 358, 361, 361, 366, 368, 371, 373, 383, 383], "ζ = 1/2": [40, 40, 56, 56, 62, 62, 67, 67, 77, 77, 86, 86, 92, 92, 101, 101, 106, 106, 107, 107, 120, 120, 121, 121, 126, 126, 133, 133, 135, 135, 140, 140, 148, 148, 149, 149, 153, 153, 157, 157, 159, 159, 164, 164, 171, 171, 177, 177, 178, 178, 184, 184, 192, 192, 196, 196, 200, 200, 205, 205, 210, 210, 212, 212, 227, 227, 242, 242, 280, 280, 298, 298, 355, 355, 358, 358, 360, 360, 368, 368, 370, 370, 381, 381]}, "(0, 0, ζ)": {"ζ = 0": [0, 0, 0, 56, 60, 61, 66, 75, 78, 82, 85, 86, 91, 93, 96, 99, 101, 107, 108, 109, 113, 115, 115, 121, 124, 128, 129, 132, 134, 135, 137, 139, 142, 142, 147, 149, 152, 152, 157, 162, 163, 168, 168, 171, 172, 174, 175, 179, 180, 182, 187, 188, 191, 193, 196, 198, 202, 206, 206, 210, 211, 212, 214, 223, 227, 229, 230, 237, 281, 281, 292, 295, 345, 351, 353, 355, 359, 361, 363, 373, 374, 383, 385, 389], "ζ = 1/4*": [17, 17, 30, 48, 48, 68, 70, 77, 78, 83, 84, 86, 86, 91, 93, 100, 101, 106, 108, 111, 112, 113, 115, 120, 124, 127, 127, 130, 135, 136, 137, 141, 141, 143, 145, 152, 153, 153, 159, 162, 164, 167, 167, 169, 171, 176, 176, 177, 180, 181, 188, 189, 191, 193, 197, 201, 202, 203, 205, 209, 211, 211, 216, 222, 227, 228, 233, 236, 281, 281, 293, 295, 346, 350, 354, 355, 359, 360, 365, 373, 374, 380, 389, 390], "ζ = 1/2": [33, 33, 34, 34, 58, 58, 73, 73, 81, 81, 84, 84, 86, 86, 96, 96, 107, 107, 109, 109, 112, 112, 116, 116, 125, 125, 127, 127, 137, 137, 140, 140, 141, 141, 148, 148, 157, 157, 161, 161, 162, 162, 170, 170, 172, 172, 177, 177, 180, 180, 189, 189, 192, 192, 200, 200, 203, 203, 206, 206, 211, 211, 219, 219, 227, 227, 235, 235, 281, 281, 294, 294, 348, 348, 354, 354, 359, 359, 369, 369, 377, 377, 391, 391]}}, "density_of_states": {"bin_width_cm-1": 20, "percent_of_modes": [0, 1, 4, 7, 6, 10, 10, 10, 10, 9, 9, 5, 0, 0, 5, 0, 0, 5, 6, 3]}, "mean_frequency_cm-1": 182, "mean_frequency_by_element_cm-1": {"Na": 148, "Fe": 213, "S": 207}, "debye_temperature_of_the_mean_frequency_K": 350, "widest_gap_cm-1": 44, "branch_groups": [{"branches": 68, "range_cm-1": [0, 244], "kinetic_energy_percent": {"Na": 53, "S": 37, "Fe": 11}}, {"branches": 2, "range_cm-1": [280, 282], "kinetic_energy_percent": {"S": 63, "Fe": 36}}, {"branches": 2, "range_cm-1": [292, 299], "kinetic_energy_percent": {"S": 74, "Fe": 22}}, {"branches": 12, "range_cm-1": [343, 396], "kinetic_energy_percent": {"S": 69, "Fe": 29}}], "zero_point_energy_meV_per_atom": 33.9, "vibrational_free_energy_meV_per_atom": {"50 K": 33, "100 K": 30, "200 K": 11, "298 K": -17, "600 K": -148, "1000 K": -380}, "vibrational_entropy_J_per_K_mol_atoms": {"50 K": 3.3, "100 K": 10.9, "200 K": 23.6, "298 K": 32.5, "600 K": 49.2, "1000 K": 61.8}, "isochoric_heat_capacity_J_per_K_mol_atoms": {"50 K": 6.8, "100 K": 15.0, "200 K": 21.2, "298 K": 23.1, "600 K": 24.5, "1000 K": 24.8}, "isochoric_specific_heat_at_298_K_J_per_g_K": 0.731, "mean_on_site_force_constant_N_per_m": {"Na": 33, "Fe": 196, "S": 102}, "rms_displacement_along_one_axis_at_298_K_Å": {"Na": 0.157, "Fe": 0.113, "S": 0.134}, "rms_displacement_along_one_axis_at_0_K_Å": {"Na": 0.076, "Fe": 0.047, "S": 0.061}, "rms_displacement_by_axis_at_298_K_Å": {"Na": {"a": 0.166, "b": 0.148, "c": 0.165}, "Fe": {"a": 0.116, "b": 0.116, "c": 0.112}, "S": {"a": 0.143, "b": 0.127, "c": 0.142}}}, "structure": {"cell": {"a": 7.116, "b": 6.855, "c": 14.441, "beta": 119.91}, "sites": [["Na", "4e", 0.0563, 0.018, 0.2829], ["Na", "4e", 0.2732, 0.5127, 0.614], ["Na", "4e", 0.3061, 0.0129, 0.596], ["Fe", "4e", 0.3445, 0.6315, 0.4227], ["S", "4e", 0.0544, 0.7486, 0.4263], ["S", "4e", 0.3455, 0.7296, 0.2748], ["S", "4e", 0.3438, 0.2015, 0.9271]], "relaxed_in": "r²SCAN", "starting_structure": "a calculated one from the Materials Project"}, "ground_state": {"method": "r²SCAN", "program": "dft", "energy_above_hull_meV_per_atom": 0, "magnetic_order": "antiferromagnetic"}, "notes_on_the_results": {"notes": ["The zone's boundary is listed only where a wave doubles the cell. The softest mode there has 41% of its kinetic energy on S, 36% on Na and 23% on Fe. Na moves furthest.", "The forces are those of its calculated antiferromagnetic order at 0 K.", "The remaining notes are on the crystal's structure and ground state.", "Without a U, the gap in r²SCAN of a compound with moments on an open d shell can be several times too narrow."]}, "run_times": {"this_property": ["r²SCAN single point, 191 runs (spin-polarised): from 43 s (28 atoms, 64 k-points) to 5.7 min (56 atoms, 32 k-points) on 16 vCPUs, summing to 5.2 h.", "PBEsol+U single point (28 atoms, 18 k-points, spin-polarised): 34 s on 4 vCPUs (AMD EPYC).", "PBEsol+U single point (28 atoms, 64 k-points, spin-polarised): 28 s on 16 vCPUs (AMD EPYC).", "PBEsol+U relaxation (28 atoms, 18 k-points, spin-polarised, 4 steps): 20 s on 16 vCPUs (AMD EPYC).", "PBEsol+U single point with band energies, 3 runs (28 atoms, 64 k-points, spin-polarised): from 48 s (bands at 27 k-points) to 71 s (bands at 66 k-points) on 16 vCPUs (AMD EPYC), summing to 3.0 min.", "PBEsol+U DFPT permittivity and Born charges with their ground state (28 atoms, 36 k-points, further k-points of its own for the field's response, spin-polarised): 2.3 min on 16 vCPUs (AMD EPYC).", "phonopy, phonon spectrum and thermal properties from given force constants (28 atoms): 6 s on 4 vCPUs (AMD EPYC).", "phonopy, phonon density of states from given force constants (28 atoms): 3 s on 4 vCPUs (AMD EPYC).", "phonopy, phonon dispersion from given force constants (28 atoms): 2 s on 4 vCPUs (AMD EPYC).", "Together these used 84 vCPU-hours."]}}